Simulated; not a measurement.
{"formula": "Ca3SiO", "space_group": "Imma", "property": "electric field gradients and quadrupole couplings", "method": {"name": "r²SCAN", "program": "dft", "known_error": "In our tests on 74 crystals, 83 quadrupole couplings of various elements lay typically 10% from the measured ones, and within 25% four times in five, though small ones can be far off."}, "notes": ["The gradients are for atoms at rest. Vzz is the tensor's principal value of largest size. A coupling is the size of eQVzz/h, for the isotope's tabulated quadrupole moment Q (Stone, IAEA, INDC(NDS)-0833, 2021). A site's number counts its element's sites in the structure's order.", "The remaining notes are on the crystal's structure and ground state.", "A measured crystal that otherwise matches it is reported with a distortion to a lower symmetry, which the calculated one lacks."], "caution": "Some of these results are doubtful; see the notes after them.", "values": {"sites": {"Ca1": {"Vzz_1e21_V_per_m2": -3.58, "asymmetry": 0.04, "isotope": "43Ca", "quadrupole_coupling_size_MHz": 3.53, "highest_NQR_line_MHz": 0.757}, "Ca2": {"Vzz_1e21_V_per_m2": -3.72, "asymmetry": 0.01, "isotope": "43Ca", "quadrupole_coupling_size_MHz": 3.67, "highest_NQR_line_MHz": 0.786}, "Si": {"Vzz_1e21_V_per_m2": -0.139, "asymmetry": 0.85}, "O": {"Vzz_1e21_V_per_m2": 0.049, "asymmetry": 0.31, "Vzz_axis": "at 24° to its shortest bond (to Ca)", "isotope": "17O", "quadrupole_coupling_size_MHz": 0.03, "highest_NQR_line_MHz": 0.009}}}, "structure": {"cell": {"a": 6.637, "b": 9.388, "c": 6.66}, "sites": [["Ca", "4e", 0, 0.25, 0.0368], ["Ca", "8g", 0.25, 0.5185, 0.25], ["Si", "4e", 0, 0.25, 0.5011], ["O", "4a", 0, 0, 0]], "relaxed_in": "r²SCAN", "starting_structure": "a calculated one from the Materials Project"}, "ground_state": {"method": "r²SCAN", "program": "dft", "energy_above_hull_meV_per_atom": 0, "magnetic_order": "none"}, "notes_on_the_results": {"notes": ["By Löwdin's projections, O's p orbital along the axis of Vzz holds 1.69 electrons, and the two across it 1.69 each on average. These counts move charge from anions to cations, so they compare only between sites with like neighbours, and to about 0.03 electron. So small an imbalance says little about the gradient.", "Where the asymmetry is near 1, Vzz's sign and axis say little.", "The remaining notes are on the crystal's structure and ground state.", "In r²SCAN, a gap as narrow as this crystal's is often half the real one, or less."]}, "run_times": {"this_property": ["r²SCAN single point with electric field gradients (10 atoms, 192 k-points): 13 s on 4 vCPUs (Intel Xeon).", "r²SCAN single point (10 atoms, 192 k-points): 7 s on 4 vCPUs (AMD EPYC).", "Together these used 80 vCPU-seconds."]}}